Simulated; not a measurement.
{"formula": "SrRu4As12", "space_group": "Im-3", "property": "plasma frequency and Fermi velocity", "method": {"name": "r²SCAN", "program": "The DFT code and BoltzTraP2 26.3.1", "known_error": "In our tests on 28 metals, its plasma frequencies missed the measured ones by 13% in the median and were mostly too high, most of all in the magnets Fe and FeSn, at 1.7 and 2.6 times the measured."}, "notes": ["BoltzTraP2 interpolated the bands from 273 irreducible k-points. The sums over the Fermi surface are at 300 K, without spin–orbit coupling. The plasma frequency is Drude's, unscreened. All electrons are taken to have one mean free path λ, which isn't calculated. Correlations that make electrons heavier are left out."], "values": {"plasma_frequency_eV": 1.55, "rms_fermi_velocity_1e5_m_per_s": 2.87, "resistivity_times_mean_free_path_1e-16_ohm_m2": 65.8}, "structure": {"cell": {"a": 8.555}, "sites": [["Sr", "2a", 0, 0, 0], ["Ru", "8c", 0.25, 0.25, 0.25], ["As", "24g", 0, 0.1502, 0.3522]], "relaxed_in": "r²SCAN", "starting_structure": "a calculated one from the Alexandria database"}, "ground_state": {"method": "r²SCAN", "program": "dft", "energy_above_hull_meV_per_atom": 11, "magnetic_order": "none"}, "notes_on_the_results": {"notes": ["On their own k-mesh, these sums have 0.20 states per eV and atom at the Fermi level."]}, "run_times": {"this_property": ["r²SCAN single point with band energies, 7 runs (17 atoms, 6×6×6 k-mesh): from 8 s (bands at 23 k-points) to 35 s (bands at 320 k-points) on 16 vCPUs (AMD EPYC), summing to 2.7 min.", "BoltzTraP2, band interpolation and Boltzmann transport, 4 runs (17 atoms, 7 bands): from 4 s (23 irreducible k-points) to 5 s (273 irreducible k-points) on 4 vCPUs (AMD EPYC), summing to 18 s.", "Together these used 45 vCPU-minutes."]}}